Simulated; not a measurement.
{"formula": "Li5SbO5", "space_group": "C2/m", "property": "Seebeck coefficient against doping and temperature", "of": {"carriers": "holes"}, "method": {"name": "Boltzmann equation at a constant relaxation time, on r²SCAN's bands with spin–orbit coupling", "program": "The DFT code and BoltzTraP2 26.3.1", "known_error": "In our only tests with gaps over 1 eV in r²SCAN, on three oxides and TiCoSb, whose gaps reach 2.2 eV, it fell short of all 14 measured coefficients, typically by a third."}, "notes": ["BoltzTraP2 interpolated the bands from 405 k-points that symmetry leaves distinct, and misses further points near the edges by about 1 meV.", "Each mass is that of one parabolic band with as many holes and the same conductivity or Seebeck coefficient.", "The values without an axis are for grains of all orientations side by side. In so low a symmetry the axes are the conductivity's principal ones, which are found anew at each doping and temperature.", "While one sign of carrier conducts, the coefficient depends on how the relaxation time changes with energy, and not on its length. The second set of values has scattering in proportion to the density of states, which in doped crystals missed measurements by more, nearly always falling short, and sometimes had the wrong sign.", "Doping only moves the Fermi level in the static crystal's bands, which is crude at 10²¹ per cm³. Phonon drag and polarons are left out, and whether the crystal can be so doped or so heated isn't calculated.", "The remaining notes are on the crystal's structure and ground state.", "The gap in r²SCAN is typically 20 to 30% too narrow, by our tests."], "caution": "Some of these results are doubtful; see the notes after them.", "structure": {"cell": {"a": 9.676, "b": 4.006, "c": 5.794, "beta": 108.88}, "sites": [["Li", "2a", 0, 0, 0], ["Li", "4i", 0.2867, 0, 0.1555], ["Li", "4i", 0.3108, 0, 0.6401], ["Sb", "2c", 0, 0, 0.5], ["O", "2d", 0, 0.5, 0.5], ["O", "4i", 0.1446, 0, 0.3264], ["O", "4i", 0.1571, 0, 0.8174]], "relaxed_in": "r²SCAN", "starting_structure": "a measured one from the Crystallography Open Database"}, "values": {"net_doping_per_cm3": [1e+18, 1e+19, 1e+20, 1e+21], "seebeck_coefficient_microvolt_per_K": {"300 K": [710, 513, 325, 174], "600 K": [827, 629, 431, 240], "900 K": [866, 668, 470, 273]}, "seebeck_coefficient_with_scattering_by_density_of_states_microvolt_per_K": {"300 K": [585, 387, 198, 57], "600 K": [727, 529, 333, 159], "900 K": [800, 602, 405, 217]}, "seebeck_coefficient_by_axis_microvolt_per_K": {"best conducting": {"300 K": [679, 482, 293, 148], "600 K": [807, 608, 411, 224], "900 K": [852, 653, 455, 260]}, "second": {"300 K": [831, 633, 434, 226], "600 K": [866, 667, 469, 267], "900 K": [890, 692, 493, 293]}, "third": {"300 K": [705, 507, 319, 168], "600 K": [817, 618, 421, 229], "900 K": [856, 658, 460, 263]}}, "conductivity_over_relaxation_time_1e18_per_ohm_m_s": {"300 K": [0.015, 0.15, 1.5, 12], "600 K": [0.011, 0.11, 1.1, 10], "900 K": [0.0092, 0.092, 0.92, 8.9]}, "conductivity_over_relaxation_time_by_axis_1e18_per_ohm_m_s": {"best conducting": {"300 K": [0.03, 0.3, 2.9, 21], "600 K": [0.018, 0.18, 1.8, 16], "900 K": [0.014, 0.14, 1.4, 13]}, "second": {"300 K": [0.0081, 0.082, 0.87, 11], "600 K": [0.011, 0.11, 1.1, 11], "900 K": [0.01, 0.1, 1.0, 10]}, "third": {"300 K": [0.0064, 0.064, 0.62, 5.1], "600 K": [0.0044, 0.044, 0.43, 4.0], "900 K": [0.0035, 0.035, 0.35, 3.3]}}, "fermi_level_below_the_valence_band_top_eV": {"300 K": [-0.13, -0.08, -0.01, 0.06], "600 K": [-0.36, -0.24, -0.12, 0.01], "900 K": [-0.6, -0.42, -0.24, -0.05]}, "conductivity_mass_in_electron_masses": {"300 K": [1.9, 1.9, 1.9, 2.3], "600 K": [2.6, 2.6, 2.6, 2.7], "900 K": [3.1, 3.1, 3.1, 3.2]}, "seebeck_mass_in_electron_masses": {"300 K": [5.4, 5.4, 5.7, 7.6], "600 K": [6.6, 6.6, 6.7, 6.7], "900 K": [6.0, 6.0, 6.0, 5.9]}, "highest_power_factor_over_relaxation_time_1e10_W_per_m_K2_s": {"300 K": 37, "600 K": 59, "900 K": 66}, "doping_at_that_power_factor_per_cm3": {"300 K": 1e+21, "600 K": 1e+21, "900 K": 1e+21}, "seebeck_coefficient_at_that_power_factor_microvolt_per_K": {"300 K": 174, "600 K": 240, "900 K": 273}, "gap_of_these_bands_eV": 3.91}, "ground_state": {"method": "r²SCAN", "program": "dft", "energy_above_hull_meV_per_atom": 0, "magnetic_order": "none"}, "notes_on_the_results": {"notes": ["The bands have a gap of 3.91 eV, against a gap of 3.91 eV without spin–orbit coupling.", "Within 0.3 eV of their top, the valence bands have maxima at the zone-boundary point k = (1, 0, 0) (one valley), at the zone-boundary point k = (0.5, 0.5, −0.5) (one valley, 0.07 eV lower), at the zone-boundary point k = (0.5, 0.5, 0) (2 valleys, 0.11 eV lower) and at a point near k = (0, 0.54, 0) (2 valleys, 0.26 eV lower). Here k is in the reciprocal axes of the conventional cell. Valleys with a barrier of under 15 meV between them count as one.", "The highest power factor is sought among the dopings of 10¹⁷ to 10²¹ per cm³ that give the coefficient the carriers' own sign, and leave the Fermi level within 0.5 eV of the gap. At 300, 600 and 900 K it is still rising at one of those limits."]}, "run_times": {"this_property": ["r²SCAN+SOC single point with band energies, 3 runs (11 atoms, 100 k-points): from 10 s (bands at 35 k-points) to 38 s (bands at 301 k-points) on 16 vCPUs (Intel Xeon), summing to 66 s.", "BoltzTraP2, band interpolation and Boltzmann transport (11 atoms, 8 bands, 405 irreducible k-points): 9 s on 4 vCPUs (AMD EPYC).", "BoltzTraP2, band interpolation and search for valleys (11 atoms, 8 bands, 405 irreducible k-points): 6 s on 4 vCPUs (AMD EPYC).", "Together these used 19 vCPU-minutes."]}}